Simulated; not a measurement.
{"formula": "Mg2ZnNpO6", "space_group": "R3", "property": "electric field gradients and quadrupole couplings", "method": {"name": "r²SCAN+U (U = 1 eV on Np)", "program": "dft", "known_error": "In our tests on 74 crystals, none a known magnet or with a U, 83 quadrupole couplings lay typically 10% from the measured ones, but small ones can be far off, and in four salts with nearly degenerate d orbitals Fe's Mössbauer splittings were mostly 1.6 to 3 times too large."}, "notes": ["The gradients are for atoms at rest. Vzz is the tensor's principal value of largest size. A coupling is the size of eQVzz/h, for the isotope's tabulated quadrupole moment Q (Stone, IAEA, INDC(NDS)-0833, 2021). A site's number counts its element's sites in the structure's order.", "Spin–orbit coupling is left out, which can move the gradients at and beside Np. In our tests it moved some heavy elements' by next to nothing, and Bi's in Bi₂Se₃ by over half.", "The gradients are those of the magnetic state, whose order, uneven filling of the orbitals or slight distortion can give a site a gradient or an asymmetry that the structure's symmetry forbids. Where it makes a site's atoms differ, the largest is given. An NQR line leaves out the hyperfine field of that order, which would split it.", "The remaining notes are on the crystal's structure and ground state.", "The ground state's moments on neptunium are the spins alone, without the orbital moments that spin–orbit coupling brings. The real moments on neptunium, and their order, may be quite different, or they may vanish.", "With spin–orbit coupling a gap in r²SCAN+U is usually too narrow, so it needn't be nearer the real one than the gap without.", "r²SCAN+U can choose the wrong magnetic order, or give one to a crystal that really has none."], "caution": "The crystal's structure or ground state is in some doubt; see the notes after the results.", "values": {"sites": {"Mg1": {"Vzz_1e21_V_per_m2": 0.41, "asymmetry": 0.0, "isotope": "25Mg", "quadrupole_coupling_size_MHz": 1.96, "highest_NQR_line_MHz": 0.588}, "Mg2": {"Vzz_1e21_V_per_m2": 0.94, "asymmetry": 0.0, "isotope": "25Mg", "quadrupole_coupling_size_MHz": 4.53, "highest_NQR_line_MHz": 1.36}, "Zn": {"Vzz_1e21_V_per_m2": 1.53, "asymmetry": 0.0, "Vzz_axis": "along c", "isotope": "67Zn", "quadrupole_coupling_size_MHz": 4.52, "highest_NQR_line_MHz": 1.35}, "Np": {"Vzz_1e21_V_per_m2": null}, "O1": {"Vzz_1e21_V_per_m2": 2.76, "asymmetry": 0.38, "isotope": "17O", "quadrupole_coupling_size_MHz": 1.71, "highest_NQR_line_MHz": 0.499}, "O2": {"Vzz_1e21_V_per_m2": 3.57, "asymmetry": 0.27, "isotope": "17O", "quadrupole_coupling_size_MHz": 2.21, "highest_NQR_line_MHz": 0.653}}}, "structure": {"cell": {"a": 5.276, "c": 14.214}, "sites": [["Mg", "3a", 0, 0, 0], ["Mg", "3a", 0, 0, 0.4919], ["Zn", "3a", 0, 0, 0.2077], ["Np", "3a", 0, 0, 0.6984], ["O", "9b", 0.03, 0.3577, 0.7677], ["O", "9b", 0.0329, 0.6669, 0.2704]], "relaxed_in": "r²SCAN+U (U = 1 eV on Np)", "starting_structure": "a calculated one from the Alexandria database"}, "ground_state": {"method": "r²SCAN+U", "program": "dft", "energy_above_hull_meV_per_atom": 50, "magnetic_order": "ferromagnetic", "kind_of_order_is_decided_in_this_method": false}, "notes_on_the_results": {"notes": ["In 10²¹ V/m², Vzz comes out as +8.66 (asymmetry 0.00) at Np. That isn't given as a value, since the f shell may be partly filled, and this calculation can't be relied on for which of its orbitals are filled.", "The remaining notes are on the crystal's structure and ground state.", "The magnetic order is undecided, since the lowest states are too close to rank with confidence.", "The gap depends on the order: in r²SCAN+U and on the same k-points, another state, with opposed spins and no net moment, has a gap that is 0.15 eV wider.", "The electrons with a U may settle in several states, and this is the lowest that a search found in this cell."]}, "run_times": {"this_property": ["r²SCAN+U single point with electric field gradients (10 atoms, 392 k-points, spin-polarised): 24 s on 16 vCPUs (Intel Xeon)."]}}